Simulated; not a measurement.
{"formula": "LaFeIrO6", "space_group": "P312", "property": "altermagnetism and spin splitting", "method": {"name": "r²SCAN+U (U = 2.5 eV on Fe)", "program": "dft", "known_error": "Its classing of a given order agreed with a second analysis for all 137 antiferromagnets in our tests, so it is as sure as the calculated order and structure."}, "notes": ["The values leave out spin–orbit coupling.", "The remaining notes are on the crystal's structure and ground state.", "The magnetic orders were compared without spin–orbit coupling, which is strong on Ir, and can change which is lowest.", "r²SCAN+U can choose the wrong magnetic order, or give one to a crystal that really has none."], "caution": "The crystal's structure or ground state is in some doubt; see the notes after the results.", "values": {"is_altermagnet": false, "largest_spin_moment_within_a_sphere_μB": 3.93}, "structure": {"cell": {"a": 5.201, "c": 5.139}, "sites": [["La", "1a", 0, 0, 0], ["Fe", "1d", "1/3", "2/3", 0.5], ["Ir", "1f", "2/3", "1/3", 0.5], ["O", "6l", -0.0116, 0.3651, 0.7093]], "relaxed_in": "r²SCAN+U (U = 2.5 eV on Fe)", "starting_structure": "a guess, made by putting other elements into another crystal's structure, and relaxing or resizing it with learned potentials"}, "ground_state": {"method": "r²SCAN+U", "program": "dft", "energy_above_hull_meV_per_atom": 10, "magnetic_order": "antiferromagnetic"}, "notes_on_the_results": {"notes": ["In the calculated order, spins are opposed in all of the Fe–Ir pairs at 3.00 Å. The real crystal's pattern can be another.", "It isn't an altermagnet, since a translation takes one spin's atoms to the other's, which makes the two spins' bands the same at every k-point. None of the orders that were searched is one.", "The remaining notes are on the crystal's structure and ground state.", "The crystal has moments on Ir, which has no U, and in our tests on such compounds the gap in r²SCAN+U was typically a third of HSE06's."]}}